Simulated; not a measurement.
{"formula": "Sr2Mg5Ga3", "space_group": "P-4m2", "property": "optical response and colour of a metal", "method": {"name": "r²SCAN", "program": "dft", "known_error": "In our tests on 21 metals, its reflectance near 633 nm missed the measured one by 4 percentage points in the median, but by 19 to 28 in copper, TiN and AuAl₂, and in an earlier test by 38 in VN."}, "notes": ["The spectrum is that of independent particles, without local fields or spin–orbit coupling. The free electrons' damping isn't calculated, but taken as 0.1 eV. The transitions between bands are smeared by 0.1 eV, and their lifetimes, which would smooth peaks and dips, are left out.", "A reflectance is a flat surface's at normal incidence, and the colour is that of its mirror reflection in daylight. They and ε are means over polarisations. The film is free-standing and has that mean ε, and the sunlight is AM1.5G. The sphere is far smaller than the wavelength, and a value for a range is a mean over photon energy.", "The lowest plasmon is taken as the first energy at which ε₁ rises through zero with an ε₂ under 2, or under 5 if that zero is sharp. The strongest peak of energy loss can lie far higher. Over 8 eV ε₁ often grazes zero, so the plasmon can be many eV wide, and another zero could have counted. Its energy hasn't been tested against measurement."], "caution": "The crystal's structure or ground state is in some doubt; see the notes after the results.", "values": {"unscreened_plasma_energy_of_free_electrons_eV": 4.67, "least_unscreened_plasma_energy_over_polarisations_eV": 2.55, "polarisation_of_plasmon_and_onset": "across c", "lowest_plasmon_eV": 11.25, "interband_onset_eV": null, "reflectance_percent": {"450 nm": 65, "550 nm": 65, "633 nm": 60, "650 nm": 60}, "permittivity_at_633_nm": {"ε1": -3.9, "ε2": 23}, "interband_ε2": {"0.5 eV": 36, "0.75 eV": 26, "1 eV": 25, "1.25 eV": 16, "1.5 eV": 26, "2 eV": 23, "3 eV": 10, "5 eV": 2.9}, "plasmonic_quality_−ε1/ε2_at_633_nm": 0.17, "colour_CIELAB": {"L*": 84, "a*": -3, "b*": -2, "C*": 3}, "sunlight_absorbed_by_an_opaque_piece_percent": 35, "daylight_through_a_10_nm_film_percent": 19, "width_of_hyperbolic_range_eV": 0.0, "absorption_of_a_small_sphere_in_water_um2_per_um3": {"400 to 700 nm": 14, "700 to 1350 nm": 6.2}, "mean_interband_ε2_from_800_to_2500_nm": 24}, "structure": {"cell": {"a": 4.459, "c": 12.781}, "sites": [["Sr", "2g", 0, 0.5, 0.2837], ["Mg", "1a", 0, 0, 0], ["Mg", "1b", 0.5, 0.5, 0], ["Mg", "1c", 0.5, 0.5, 0.5], ["Mg", "2g", 0, 0.5, 0.8385], ["Ga", "1d", 0, 0, 0.5], ["Ga", "2g", 0, 0.5, 0.6248]], "relaxed_in": "r²SCAN", "starting_structure": "a calculated one from the Alexandria database"}, "ground_state": {"method": "r²SCAN", "program": "dft", "energy_above_hull_meV_per_atom": 89, "magnetic_order": "none"}, "notes_on_the_results": {"notes": ["The free electrons' plasma energy is 4.67 eV (5.4 across c and 2.5 along c). The plasmon is given for light polarised across c, where the crystal conducts best. That polarisation's ε₁ first rises through zero at 1.31 eV, but with an ε₂ of 12 that is too damped to count as a plasmon. The lowest zero that is sharp, or has little loss, is the plasmon at 11.25 eV.", "Up to 8 eV, the mean ε₂ of the transitions between bands has a local peak of 25 at 1.6 eV. For light polarised across c, the ε₂ of the transitions between bands is already over 1 at 0.3 eV, the lowest energy that is looked at, so no onset is given. A clear window, in which it stays under 1 just above the plasmon, is looked for only where the plasmon lies under 5 eV.", "Between 0.5 and 5 eV, a small sphere of it in water absorbs with its most prominent peak at 1.27 eV, where its cross-section for each volume is 10 μm² per μm³ and ε is −3.8 + 10i for the polarisation that absorbs most. By 5 eV that cross-section has risen further, to 181. The sphere's plasmon needs ε₁ near −3.5 and a small ε₂.", "From 0.54 eV to 0.96 eV, ε₁ is negative for one polarisation and positive for another, and that is the widest of several such stretches. But to count as hyperbolic it has to be larger in size than ε₂ in both, and no such range is 0.05 eV wide. Within that stretch it comes nearest at 0.76 eV, where ε is −48 + 23i across c and 18 + 48i along c.", "The remaining notes are on the crystal's structure and ground state.", "Another structure of this formula, one from Alexandria in space group Cmc2_1, lies 47 meV per atom below the crystal."]}, "run_times": {"this_property": ["r²SCAN single point with independent-particle optics (10 atoms, 256 k-points, 128-point k-mesh for the optics, 138 bands, k·p interpolation between the k-points): 3.0 min on 4 vCPUs (Intel Xeon)."]}}